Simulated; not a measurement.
{"formula": "Ca2Au2In3Ga", "space_group": "Cm", "property": "Bader charges", "method": {"name": "r²SCAN, with Bader's analysis of the density", "program": "our DFT code", "known_error": "In our tests on over 100 crystals, our DFT code's and VASP's mean charges of an element differed by 0.01 e in the median, and by about 0.3 e at most, in perchlorates, where our DFT code's match a calculation with all the electrons."}, "notes": ["A Bader charge is not an oxidation state: in a salt it's usually smaller, and in an alloy it also counts how the atoms share the space.", "Our own script averages the atoms' charges, and gives any maximum of the density on a bond between two like atoms of a non-metal or metalloid to those atoms.", "Electrons between the atoms, as in an electride, count as an atom's unless the density has a maximum there.", "The values leave out spin–orbit coupling."], "structure": {"cell": {"a": 10.72, "b": 4.567, "c": 7.394, "beta": 91.24}, "sites": [["Ca", "2a", 0, 0, 0], ["Ca", "2a", 0.1595, 0, 0.5246], ["Au", "2a", 0.2828, 0, 0.9828], ["Au", "2a", 0.8667, 0, 0.5164], ["In", "2a", 0.4389, 0, 0.3016], ["In", "2a", 0.4574, 0, 0.703], ["In", "2a", 0.7125, 0, 0.199], ["Ga", "2a", 0.7173, 0, 0.8078]], "relaxed_in": "r²SCAN", "starting_structure": "a calculated one from the Open Quantum Materials Database"}, "values": {"mean_charges_e": {"Ca": 1.39, "Au": -1.35, "In": -0.01, "Ga": -0.04}, "mean_basin_volumes_Å3": {"Ca": 14.4, "Au": 28.2, "In": 25.2, "Ga": 20.0}}, "ground_state": {"method": "r²SCAN", "program": "our DFT code", "energy_above_hull_meV_per_atom": 9, "magnetic_order": "none"}, "run_times": {"this_property": ["Our DFT code, r²SCAN single point with Bader charges (8 atoms, 540 k-points): 17 s on 16 vCPUs (AMD EPYC)."]}}